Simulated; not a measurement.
{"formula": "KYbW2O8", "space_group": "C2/c", "property": "a calculation that gave no result", "of": "the optical frequencies, with the atoms that move in each", "method": {"name": "lattice dynamics at Γ, starting from the crystal as relaxed in optB88-vdW", "program": "VASP 6.6.1", "in_general": "The harmonic frequencies at the zone centre of the primitive cell are calculated in the ground state's own method and magnetic order, for a metal or an insulator. They leave out the longitudinal shift, anharmonicity and the rest of the zone, so they can't show that a crystal is stable. Against 15 or more crystals' measurements, r²SCAN's and HSE06's highest frequency was typically 2 or 3% off, more if soft. Our DFT code gives the force constants, or VASP the forces on displaced atoms, from which our own scripts take them. The scripts impose the crystal's symmetry and the acoustic sum rule, and find the modes."}, "notes": ["Its times may leave out other runs that it had begun."], "structure": {"cell": {"a": 10.707, "b": 10.34, "c": 7.522, "beta": 130.77}, "sites": [["K", "4e", 0, 0.2029, 0.25], ["Yb", "4e", 0, 0.7726, 0.25], ["W", "8f", 0.1983, 0.4993, 0.7342], ["O", "8f", 0.0219, 0.3909, 0.9679], ["O", "8f", 0.1245, 0.0841, 0.6869], ["O", "8f", 0.1922, 0.4251, 0.4455], ["O", "8f", 0.2211, 0.1589, 0.1241]], "relaxed_in": "optB88-vdW", "starting_structure": "a calculated one from the Materials Project"}, "notes_on_the_results": {"notes": ["It was stopped before it finished."]}, "run_times": {"this_calculation": ["VASP, optB88-vdW forces in one displaced cell for Γ phonons, unfinished (24 atoms, 288 k-points, spin-polarised): 4.0 h on 16 vCPUs (Intel Xeon)."]}}